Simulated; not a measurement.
{"formula": "La2NiPt4Sn3", "space_group": "P-4m2", "property": "electric field gradients and quadrupole couplings", "method": {"name": "r²SCAN", "program": "dft", "known_error": "In our tests on 74 crystals, none a known magnet or with a U, 83 quadrupole couplings lay typically 10% from the measured ones, but small ones can be far off, and in four salts with nearly degenerate d orbitals Fe's Mössbauer splittings were mostly 1.6 to 3 times too large."}, "notes": ["Spin–orbit coupling is left out, which can move the gradients at and beside Pt and Sn. In our tests it moved some heavy elements' by next to nothing, and Bi's in Bi₂Se₃ by over half.", "The gradients are those of the magnetic state, whose order, uneven filling of the orbitals or slight distortion can give a site a gradient or an asymmetry that the structure's symmetry forbids."], "caution": "Some of these results are doubtful; see the notes after them.", "values": {"sites": null}, "structure": {"cell": {"a": 4.475, "c": 10.782}, "sites": [["La", "2g", 0, 0.5, 0.2358], ["Ni", "1a", 0, 0, 0], ["Pt", "1c", 0.5, 0.5, 0.5], ["Pt", "1d", 0, 0, 0.5], ["Pt", "2g", 0, 0.5, 0.8733], ["Sn", "1b", 0.5, 0.5, 0], ["Sn", "2g", 0, 0.5, 0.6322]], "relaxed_in": "r²SCAN", "starting_structure": "a calculated one from the Alexandria database"}, "ground_state": {"method": "r²SCAN", "program": "dft", "energy_above_hull_meV_per_atom": 92, "magnetic_order": "ferromagnetic", "kind_of_order_is_decided_in_this_method": false}, "notes_on_the_results": {"notes": ["The gradients are for atoms at rest. Vzz is the tensor's principal value of largest size, in 10²¹ V/m², and η its asymmetry. A site's number counts its element's sites in the structure's order. None is given as a value, since a gradient at Pt didn't settle.", "The gradient at Pt1 didn't settle, since its Vzz of about −0.59 changes by 0.23 on a coarser mesh of k-points.", "At Pt2, Vzz = −1.75 along c and η = 0. A coarser mesh of k-points changes it by 24%.", "At Pt3, Vzz = +13.2 at right angles to c and η = 0.68.", "By Löwdin's projections, Pt2's d orbitals hold 9.10 electrons, and dxy + dx²−y² − (dxz + dyz)/2 − dz² is +0.02, with z along the axis of Vzz; Pt3's d orbitals hold 9.07 electrons, and dxy + dx²−y² − (dxz + dyz)/2 − dz² is −0.05, with z along the axis of Vzz. These counts move charge from anions to cations, so they compare only between sites with like neighbours, and to about 0.03 electron. A positive imbalance makes Vzz more positive, but uneven p orbitals, which aren't counted, often outweigh it.", "Vzz at other sites: La +3.06, Ni −0.62, Sn1 −3.41, Sn2 −4.15.", "At another element's site that isn't called unsure, a coarser mesh of k-points may change the gradient by up to a quarter, or by 0.04 × 10²¹ V/m² where it is small.", "The remaining notes are on the crystal's structure and ground state.", "The magnetic order is undecided, since the lowest states are too close to rank with confidence. DFT often gives a metal weak moments that the real one lacks, so this one's may not be real."]}, "run_times": {"this_property": ["r²SCAN single point with electric field gradients, 2 runs (10 atoms, spin-polarised, 800 eV cutoff): 4.3 min (800 k-points) and 5.7 min (1,960 k-points) on 16 vCPUs.", "r²SCAN single point (10 atoms, 512 k-points, spin-polarised): 2.1 min on 16 vCPUs (Intel Xeon).", "Together these used 3.2 vCPU-hours."]}}